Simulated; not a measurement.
{"formula": "Mg3Ga3Sn", "space_group": "Cmmm", "property": "optical response and colour of a metal", "method": {"name": "r²SCAN", "program": "dft", "known_error": "In our tests on 21 metals, its reflectance near 633 nm missed the measured one by 4 percentage points in the median, but by 19 to 28 in copper, TiN and AuAl₂, and in an earlier test by 38 in VN."}, "notes": ["The spectrum is that of independent particles, without local fields or spin–orbit coupling. The free electrons' damping isn't calculated, but taken as 0.1 eV. The transitions between bands are smeared by 0.1 eV, and their lifetimes, which would smooth peaks and dips, are left out.", "A reflectance is a flat surface's at normal incidence, and the colour is that of its mirror reflection in daylight. They and ε are means over polarisations. The film is free-standing and has that mean ε, and the sunlight is AM1.5G. The sphere is far smaller than the wavelength, and a value for a range is a mean over photon energy. The dip is the lowest clear local minimum from 390 to 750 nm, and its place is only rough.", "The lowest plasmon is taken as the first energy at which ε₁ rises through zero with an ε₂ under 2, or under 5 if that zero is sharp. The strongest peak of energy loss can lie far higher. Over 8 eV ε₁ often grazes zero, so the plasmon can be many eV wide, and another zero could have counted. Its energy hasn't been tested against measurement.", "The remaining notes are on the crystal's structure and ground state.", "r²SCAN puts grey tin, the reference for Sn, about 0.1 eV per atom too far below white tin, the metal (against the real difference in Mehl et al., arXiv:2010.07168). So a metal's formation energy can be about 0.1 eV too high for each Sn atom, as our fit to measured intermetallics also finds, with a wide scatter. That changes its energy above the hull only where elemental Sn is a competing phase."], "structure": {"cell": {"a": 9.513, "b": 9.41, "c": 6.406}, "sites": [["Mg", "4k", 0, 0, 0.2462], ["Mg", "8m", 0.25, 0.25, 0.2343], ["Ga", "4g", 0.347, 0, 0], ["Ga", "4i", 0, 0.257, 0], ["Ga", "4j", 0, 0.2734, 0.5], ["Sn", "4h", 0.2788, 0, 0.5]], "relaxed_in": "r²SCAN", "starting_structure": "a calculated one from the Alexandria database"}, "values": {"unscreened_plasma_energy_of_free_electrons_eV": 5.28, "least_unscreened_plasma_energy_over_polarisations_eV": 4.57, "polarisation_of_plasmon_and_onset": "along c", "lowest_plasmon_eV": 13.08, "interband_onset_eV": null, "reflectance_percent": {"450 nm": 64, "550 nm": 76, "633 nm": 82, "650 nm": 82}, "permittivity_at_633_nm": {"ε1": -26, "ε2": 18}, "dip_in_reflectance": {"wavelength_nm": 440, "reflectance_percent": 64}, "interband_ε2": {"0.5 eV": 172, "0.75 eV": 143, "1 eV": 85, "1.25 eV": 52, "1.5 eV": 34, "2 eV": 16, "3 eV": 17, "5 eV": 2.5}, "plasmonic_quality_−ε1/ε2_at_633_nm": 1.5, "colour_CIELAB": {"L*": 90, "a*": 1, "b*": 9, "C*": 9}, "sunlight_absorbed_by_an_opaque_piece_percent": 20, "daylight_through_a_10_nm_film_percent": 21, "width_of_hyperbolic_range_eV": 0.0, "absorption_of_a_small_sphere_in_water_um2_per_um3": {"400 to 700 nm": 12, "700 to 1350 nm": 1.6}, "mean_interband_ε2_from_800_to_2500_nm": 95}, "ground_state": {"method": "r²SCAN", "program": "dft", "energy_above_hull_meV_per_atom": 121, "magnetic_order": "none"}, "notes_on_the_results": {"notes": ["The free electrons' plasma energy is 5.28 eV (4.6 along a, 5.1 along b and 6.0 along c). The plasmon is given for light polarised along c, where the crystal conducts best. With the transitions between bands, the lowest plasmon lies at 13.08 eV, where that polarisation's ε₁ rises through zero and ε₂, with the free electrons' part, is 0.14.", "Up to 8 eV, the mean ε₂ of the transitions between bands has a local peak of 18 at 2.9 eV. For light polarised along c, the ε₂ of the transitions between bands is already over 1 at 0.3 eV, the lowest energy that is looked at, so no onset is given. A clear window, in which it stays under 1 just above the plasmon, is looked for only where the plasmon lies under 5 eV.", "At 633 nm, depending on the polarisation, it reflects 78% along a, 82% along b and 86% along c, a contrast of 7 points by the unrounded values.", "The absorption of a small sphere of it in water has no strong, clear peak between 0.5 and 5 eV, but rises to 65 μm² per μm³ by 5 eV. The sphere's plasmon needs ε₁ near −3.5 and a small ε₂.", "From 0.45 eV to 0.66 eV, ε₁ is negative for one polarisation and positive for another. But to count as hyperbolic it has to be larger in size than ε₂ in both, and no such range is 0.05 eV wide. Within that stretch it comes nearest at 0.56 eV, where ε is 21 + 150i along a, 9.5 + 198i along b and −138 + 248i along c."]}, "run_times": {"this_property": ["r²SCAN single point with independent-particle optics (14 atoms, 200 k-points, 100-point k-mesh for the optics, 167 bands, k·p interpolation between the k-points): 3.8 min on 4 vCPUs (Intel Xeon)."]}}